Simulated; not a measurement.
{"formula": "CoRhF6", "space_group": "C2", "property": "relaxed structure and formation energy", "method": {"name": "r²SCAN+U (U = 2.3 eV on Co)", "program": "dft", "known_error": "On oxides and halides with a U in our tests, it missed measured formation enthalpies by 0.03 eV per atom and volumes by 1% on average. Its competing phases and elements may have used any of our builds. Put on one zero, their energies agreed within 0.13 meV per atom in nine of ten, but about one magnetic run in fifty ended in another state."}, "notes": ["A learned potential took the relaxation's first steps, and DFT finished it. No distortion of lower symmetry was looked for, except any that an order of spins or orbitals brings, so the crystal may be unstable against one.", "The hull is built from a list of measured and predicted phases of these elements, in the same method. Most of those were relaxed by a learned potential and then loosely by DFT, which in a few left the potential's cell as it was.", "The energies of the metals with a U, and of O₂, F₂ and Cl₂, each have a shift that is fitted to measured formation enthalpies.", "In our tests on fluorides of Cr and Co, the method favoured the metal's higher valence by about 0.2 eV per metal atom, which bears on the energy above the hull.", "A label such as F1 counts that element's sites, in the structure's order.", "The crystal's structure is within 0.1 Å of space group P312.", "The formation energy is relative to Co's fitted energy, fcc Rh and F₂'s fitted energy.", "The calculation leaves out spin–orbit coupling, which is strong on Rh, and can change or remove the moments, and with them the order and any gap.", "r²SCAN+U can choose the wrong magnetic order, or give one to a crystal that really has none.", "With a U, an order of the d orbitals can distort a crystal far more than it really does."], "caution": "Some of these results are doubtful; see the notes after them.", "structure": {"cell": {"a": 4.835, "b": 8.394, "c": 4.635, "beta": 90.15}, "sites": [["Co", "2a", 0, 0, 0], ["Rh", "2b", 0, 0.6669, 0.5], ["F", "4c", 0.1551, 0.829, 0.2585], ["F", "4c", 0.1587, 0.508, 0.2545], ["F", "4c", 0.1741, 0.167, 0.2508]], "relaxed_in": "r²SCAN+U (U = 2.3 eV on Co)", "before_relaxation": {"source": "a calculated one from the Alexandria database", "space_group": "P312", "cell": {"a": 4.933, "c": 4.653}, "sites": [["Co", "1a", 0, 0, 0], ["Rh", "1d", "1/3", "2/3", 0.5], ["F", "6l", 0.0123, 0.3411, 0.2535]]}}, "values": {"formation_energy_eV_per_atom": -1.969, "energy_above_hull_meV_per_atom": 10, "band_gap_eV": 0.12, "gap_is_direct": false, "least_direct_gap_eV": 0.21, "density_g_per_cm3": 4.87, "volume_Å3_per_atom": 11.76, "magnetic_order": "ferromagnetic", "kind_of_order_is_decided_in_this_method": true, "net_moment_μB_per_formula_unit": 4.0, "dimensions_of_bonding": 3, "is_polar": false, "nearest_neighbours_Å": {"Rh–F": 1.91, "Co–F": 2.01}, "neighbours": {"Co": "6 F (4 at 2.01 and 2 at 2.03 Å) [CoF₆ octahedron]", "Rh": "6 F (2 at 1.91, 2 at 1.92 and 2 at 1.95 Å) [RhF₆ octahedron]", "F1": "1 Rh at 1.92 Å and 1 Co at 2.01 Å (Rh–F–Co 135°)", "F2": "1 Rh at 1.91 Å and 1 Co at 2.03 Å (Rh–F–Co 134°)", "F3": "1 Rh at 1.95 Å and 1 Co at 2.01 Å (Rh–F–Co 133°)"}, "shortest_distances_of_other_pairs_Å": {"Co–Rh": 3.63}, "lowest_mixture_of_other_formulas": [{"formula": "CoF3", "space_group": "C2/c", "share_of_atoms": 0.5, "formation_energy_eV_per_atom": -2.131}, {"formula": "RhF3", "space_group": "R-3c", "share_of_atoms": 0.5, "formation_energy_eV_per_atom": -1.827, "structure_is_from": "the Materials Project"}], "energy_above_that_mixture_meV_per_atom": 10}, "notes_on_the_results": {"notes": ["The crystal's relaxation began in space group P312 with 8 atoms in the primitive cell, and didn't keep that symmetry.", "Through its 6 F, Co shares corners with 6 Rh. Through its 6 F, Rh shares corners with 6 Co.", "Another structure of this formula, one built by analogy with a form of NiRhF₆, in space group P-1, lies 8 meV per atom below the crystal. That structure has a formation energy of −1.976 eV per atom and 11.8 Å³ per atom, and is listed with 8 atoms in its primitive cell. On its own mesh of k-points, that structure's gap is 0.1 eV in r²SCAN+U (a full calculation may find another magnetic order, and a gap that differs by about 1 eV).", "Occupations of the d shells' natural orbitals, out of 1 for each spin, with U = 2.3 eV on Co: Co, majority 1.00 × 3, 0.99 × 2 and minority 0.97, 0.92, 0.10, 0.09, 0.04.", "The electrons with a U may settle in several states, and this is the lowest that a search found in this cell. The orbitals with a U have less symmetry than the starting structure, and the atoms were free to follow.", "The band gap is indirect, from a point near k = (0.1, 0, −0.4) to the zone-boundary point k = (0, 1, 0). Both edges of the gap belong to the minority spin. The least direct gap within one spin lies at a point near k = (0.08, 1, 0.05). Here k is in the reciprocal axes of the conventional cell.", "The crystal has moments on Rh, which has no U, and in our tests on such compounds so narrow a gap in r²SCAN+U was typically a seventh of HSE06's."]}, "run_times": {"relaxation_and_ground_state": ["The learned potential PET-OMat, first guess at the structure, which DFT may not use (8 atoms): 10 s on 4 vCPUs (AMD EPYC).", "r²SCAN+U single point, 14 runs: from 5 s (8 atoms, 252 k-points, light settings) to 51 s (16 atoms, 36 k-points, spin-polarised, light settings) on 4 vCPUs (AMD EPYC), summing to 3.4 min.", "r²SCAN+U single point, 13 runs (spin-polarised): from 10 s (16 atoms, 144 k-points, light settings) to 78 s (32 atoms, 72 k-points, light settings) on 16 vCPUs (AMD EPYC), summing to 7.7 min.", "r²SCAN+U search for the lowest filling of the orbitals, 2 runs (spin-polarised, light settings): 37 s (8 atoms, 36 k-points) and 3.2 min (16 atoms, 18 k-points) on 4 vCPUs (AMD EPYC).", "r²SCAN+U relaxation, 5 runs: from 12 s (8 atoms, 8×8×8 k-mesh, 7 steps) to 72 s (16 atoms, 108 k-points, spin-polarised, 7 steps) on 16 vCPUs (AMD EPYC), summing to 2.7 min.", "r²SCAN+U single point with band energies, 2 runs (8 atoms, 448 k-points, spin-polarised): 14 s (bands at 25 k-points) and 26 s (bands at 333 k-points) on 16 vCPUs (AMD EPYC).", "Together these used 3.4 vCPU-hours."]}}